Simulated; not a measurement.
{"formula": "Li4CoSnO6", "space_group": "C2", "property": "effective masses", "method": {"name": "r²SCAN+U without spin–orbit coupling or phonons, as the bare bands' conductivity masses, averaged over each edge's carriers at 300 K", "program": "The DFT code and BoltzTraP2 26.3.1"}, "notes": ["A carrier's mass is the harmonic mean over directions.", "The distance to the next band is the least at one k-point, among the states within 0.1 eV of the edge.", "The masses are averaged over magnetic domains.", "Spin–orbit coupling on its heavy atoms can change the masses markedly.", "The moments are held in their order, which a real crystal may have lost at 300 K. Another order, even of nearly the same energy, can halve or double a heavy mass.", "These masses can depend strongly on the U, and with the same U two codes differed by a quarter in one of our tests. Real carriers in such a crystal may hop as small polarons, which are left out.", "The remaining notes are on the crystal's structure and ground state.", "In our tests on oxides, the gap in r²SCAN with a U missed measured ones by 0.5 eV on average, and was about as often too wide as too narrow.", "r²SCAN+U can choose the wrong magnetic order, or give one to a crystal that really has none."], "caution": "Some of these results are doubtful; see the notes after them.", "structure": {"cell": {"a": 5.081, "b": 8.876, "c": 5.049, "beta": 108.68}, "sites": [["Li", "2a", 0, 0, 0], ["Li", "2a", 0, 0.3223, 0], ["Li", "2a", 0, 0.6233, 0], ["Li", "2b", 0, 0.1513, 0.5], ["Co", "2b", 0, 0.4843, 0.5], ["Sn", "2b", 0, 0.8167, 0.5], ["O", "4c", 0.2205, 0.64, 0.7307], ["O", "4c", 0.2351, 0.4801, 0.2745], ["O", "4c", 0.2307, 0.3353, 0.7285]], "relaxed_in": "r²SCAN+U (U = 2.3 eV on Co)", "starting_structure": "a calculated one from the Open Quantum Materials Database"}, "values": {"electron_mass_mₑ": 12, "electron_masses_by_direction_mₑ": {"along b": 7.6, "at 9° from [10−1]": 15, "at 9° from [101]": 18}, "electron_density_of_states_mass_mₑ": 8.8, "effective_density_of_conduction_states_at_300_K_per_cm3": 6.5e+20, "distance_to_the_next_conduction_band_of_its_spin_eV": 0.06, "hole_mass_mₑ": 4.6, "hole_masses_by_direction_mₑ": {"along b": 3.2, "at 18° from the normal to the ab plane": 3.5, "at 18° from a": 20}, "hole_density_of_states_mass_mₑ": 5.2, "effective_density_of_valence_states_at_300_K_per_cm3": 2.9e+20, "distance_to_the_next_valence_band_of_its_spin_eV": 0.04}, "ground_state": {"method": "r²SCAN+U", "program": "dft", "energy_above_hull_meV_per_atom": 19, "magnetic_order": "antiferromagnetic"}, "notes_on_the_results": {"notes": ["The magnetic cell is twice as large as the crystal's primitive cell. That folds the bands, so the next band can be the same one, brought from another wavevector."], "on_the_method": {"known_error": "We have no test on magnets or on bands as narrow as its electrons' and holes', whose masses depend strongly on the functional and the U, and whose real carriers often hop as small polarons."}}, "run_times": {"this_property": ["r²SCAN+U single point with band energies, 4 runs (24 atoms, 180 k-points, spin-polarised): from 53 s (bands at 302 k-points) to 3.1 min (bands at 320 k-points) on 16 vCPUs, summing to 7.3 min.", "BoltzTraP2, band interpolation and Boltzmann transport (24 atoms, 20 bands, 394 irreducible k-points): 7 s on 4 vCPUs (Intel Xeon).", "Together these used 2.0 vCPU-hours."]}}